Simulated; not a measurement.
{"step": "Al(EtCp)(CH3)* → Al(EtCp)* + CH3*", "abbreviations": {"EtCp": "ethylcyclopentadienyl, C7H9"}, "face": "CoAl(110)", "about": "Part of a network of reactions for the thermal atomic layer deposition of CoAl on itself. The slab was cut from the crystal at rev-vdW-DF2's lattice (a = 2.839 Å), and is 6.2 Å thick, with its lowest 50% of atoms held and Al and Co outermost. It's the face that NiAl and RhAl have lowest in rev-vdW-DF2, and its surface energy is 5% above that of CoAl's own lowest, (210), at the middle of the film's range of chemical potentials. In rev-vdW-DF2's tests of this slab with Cl, CO and an adatom, a finer k-mesh than the energies' moved an energy of adsorption by up to 0.02 eV (0.8%), a wider cell (where the site was the same) by 0.006 eV (0.3%), and more held layers by 0.04 eV (1.9%), where the percentages are of those energies' mean size. The clean slab has no moment in rev-vdW-DF2, but r²SCAN+rVV10 has a magnetic state that is 41 meV an atom lower, which isn't used.", "method": "Plane-wave PAW DFT in our DFT code. rev-vdW-DF2 made the structures and vibrations, from starts that learned potentials proposed, and r²SCAN+rVV10, optB88-vdW and RPBE are single points on those structures. optB88-vdW is close kin to rev-vdW-DF2, so their agreement shows little, and RPBE has no dispersion, so it binds large fragments too weakly. A star marks what is adsorbed. Each fragment is alone in its cell on a clean face, where a film that grows is crowded and rough. Energies are electronic, with no zero-point energy unless they say so. The slab is Al32Co32, with its lowest 32 atoms held, in a cell of 0.91 nm² by 25 Å, with a dipole correction. Its k-mesh is 2×2 shifted for structures and 3×3 shifted for energies, which are extrapolated from a Gaussian smearing of 0.2 eV. Each energy had a search for lower electronic states. rev-vdW-DF2's also tested for a magnet, and the other methods have spin only where it found one. Wavenumbers are with the slab held still, so by the reduced mass the stretch of a bond to one of its atoms is too low, by up to about half where that atom is much the lighter. Reactants and products are each at their lowest found, and apart, from runs that aren't among those timed here. Atoms count as bonded within 1.22 times the sum of their covalent radii plus 0.1 Å, and hollows of different stacking aren't told apart.", "search": "The learned potential PET-MAD began 18 scans and 40 guesses with the bonds half made, and refined the lowest, which it also tried at 24 other places. Another learned potential climbed from 32 copies of the lowest tops. DFT tried 3 of the lowest paths, and a lower one may exist. Moves between sites and conformers are taken to be faster than the step. One calculator jumped between all these structures, which is the likely cause of any warning on its trajectory's energy.", "known_errors": ["Against 15 barriers of small molecules on Ru, Rh, Ir and NiAl, derived from measurements (three are those of functionals that match molecular beams, one of them RPBE), the mean absolute error was 0.41 eV (46% of the mean size) in rev-vdW-DF2, 0.50 (55%) in r²SCAN+rVV10, 0.35 (39%) in optB88-vdW and 0.16 (18%) in RPBE. On average rev-vdW-DF2 put the 7 from the gas 0.56 eV (77%) too low, the 5 splittings on the surface 0.29 eV (31%) too low and the 3 recombinations 0.28 eV (22%) too high. In rev-vdW-DF2, 29 differences between them of over 0.2 eV (0.87 on average) were 58% off, and 86% had the right sign. So rev-vdW-DF2 missed our pass mark (0.2 eV and 25%, with differences under 50% off and 85% right in sign). RPBE met it. Trends between faces are barely tested. No measured case had a halogen, a precursor or a large ligand, or was on Mo or a silicide.", "In all 26 whole reactions that were checked against tabulated enthalpies (of metal halides, carbonyls and RuO₄), all four methods put the way from the gaseous precursor to the film too far uphill, by a mean 1.6 to 1.9 eV a molecule (47% to 57% of the mean size). Their spread doesn't show this error, and how it's shared among the steps is unknown.", "A random 162 steps were searched again on PET-MAD alone, about three times as hard and from another seed. In rev-vdW-DF2 its top was over 0.1 eV lower (about 14% of a typical barrier) in 24, and that much higher in 11. Only 10 of the lower ones were converged saddles that lead to the products, and those were at most 0.5 eV lower.", "As a test of the program alone, VASP made r²SCAN+rVV10 single points on the same structures for 1099 steps of smaller fragments without spin. Its barriers differed from our DFT code's by a mean 0.004 eV (0.6% of their mean size), and by at most 0.03."], "outcome": "The top is a saddle that was converged on DFT's forces, with a negative curvature along its mode. DFT relaxations from its two sides gave the structures before and after it. Those could stop at 0.05 eV/Å, so either may be a shelf and no true minimum.", "top_above_the_reactants_eV": {"r²SCAN+rVV10": 1.53, "optB88-vdW": 1.49, "RPBE": 1.68}, "reaction_energy_eV": {"rev-vdW-DF2": 0.17, "r²SCAN+rVV10": 0.23, "optB88-vdW": 0.08, "RPBE": -0.49, "range": "0.72 eV, 297% of their mean size (0.15 eV without RPBE)", "signs": "differ, but only by RPBE's"}, "rates": {"about": "By transition-state theory, at kT/h over the highest in free energy of the top and the two sides, with no tunnelling, diffusion or count of equivalent paths. Where two fragments meet, a constant is per site, and is to be multiplied by both coverages. The adsorbate's atoms vibrate harmonically on a rigid slab, with imaginary modes and those under 50 cm⁻¹ raised to that, which understates the entropy of what is loosely bound.", "°C": [200, 300, 400], "forward": {"rev-vdW-DF2_zero_point_change_to_the_top_eV": -0.01, "rev-vdW-DF2_prefactor_over_the_top_at_300_°C_per_s": "4.4e+11", "log10_rate_constant_per_s": {"rev-vdW-DF2": [-3.5, -0.9, 1.0], "r²SCAN+rVV10": [-4.5, -1.7, 0.2], "optB88-vdW": [-4.1, -1.4, 0.5], "RPBE": [-6.1, -3.0, -0.9], "range": [2.6, 2.1, 1.9], "range_without_RPBE": [1.0, 0.8, 0.8]}}, "backward": {"rev-vdW-DF2_zero_point_change_to_the_top_eV": -0.06, "rev-vdW-DF2_prefactor_over_the_top_at_300_°C_per_s": "4.9e+10", "log10_rate_constant_per_s": {"rev-vdW-DF2": [-2.0, 0.1, 1.7], "r²SCAN+rVV10": [-2.5, -0.2, 1.4], "optB88-vdW": [-3.7, -1.2, 0.5], "RPBE": [-11.8, -7.9, -5.2], "range": [9.8, 8.0, 6.9], "range_without_RPBE": [1.7, 1.3, 1.2]}}}, "in_rev-vdW-DF2": {"apart": {"Al(EtCp)(CH3)*": "Al to 2 Al and 2 Co; C to 1 Co (×2); C to 1 Al and 1 Co (×2); C to 1 Al", "Al(EtCp)*": "Al to 2 Al and 2 Co", "CH3*": "C to 1 Al and 2 Co"}, "along_the_path": {"before": {"eV_against_the_top_on_the_structures_mesh": -0.26, "parting_Al1–C2_Å": 2.11, "bonded": "Al to 2 Al and 2 Co; C to 1 Co (×4); C to 1 Al and 1 Co"}, "top": {"eV_against_the_top_on_the_structures_mesh": 0.0, "parting_Al1–C2_Å": 2.53, "bonded": "Al to 2 Al and 2 Co; C to 1 Co (×4); C to 1 Al and 1 Co"}, "after": {"eV_against_the_top_on_the_structures_mesh": -0.18, "parting_Al1–C2_Å": 3.19, "bonded": "Al to 2 Al and 2 Co; C to 1 Al and 2 Co; H to 1 Co; C to 1 Co (×3); C to 1 Al and 1 Co"}}, "at_the_top": {"bonds_to_the_slab_Å": {"Al1–Co(s)": [2.33, 2.39], "Al1–Al(s)": [2.51, 3.05], "C2–Co(s)": [2.07], "C13–Co(s)": [2.12], "C16–Co(s)": [2.13], "C18–Co(s)": [2.03], "C20–Co(s)": [2.08], "C20–Al(s)": [2.38]}, "own_bonds_Å": {"Al1–C2": 2.53, "C6–C10": 1.52, "C10–C13": 1.53, "Al1–C14": 2.11, "C13–C14": 1.55, "C14–C16": 1.54, "C16–C18": 1.44, "C13–C20": 1.46, "C18–C20": 1.49}, "bader_charge_e": -0.49, "bader_charges_e": {"Al1": 1.4, "C2": -0.44, "C6": 0.02, "C10": 0.06, "C13": -0.13, "C14": -0.6, "C16": -0.2, "C18": -0.2, "C20": -0.32}, "work_function_eV": {"clean": 5.0, "with_it": 3.73}, "d_band_centre_of_the_bonded_atoms_when_clean_eV": -0.72, "largest_move_of_a_slab_atom_Å": 0.28, "wavenumbers_cm-1": "186i 91 99 134 143 158 199 219 240 278 300 309 313 337 352 384 397 447 552 566 615 625 690 711 754 789 835 858 898 928 953 963 978 1026 1037 1051 1095 1141 1157 1236 1241 1262 1285 1319 1326 1331 1357 1385 1405 1442 1448 2533 2775 2824 2858 2877 2925 2939 2982 2988 2997 3023 3041", "structure_Å": "Al1 0.00 0.00 1.69; C2 0.67 2.44 1.77; H3 1.48 3.23 1.80; H4 -0.24 2.93 2.17; H5 1.02 1.80 2.62; C6 3.44 1.51 3.43; H7 3.35 2.18 2.56; H8 4.15 1.98 4.12; H9 2.47 1.47 3.95; C10 3.94 0.13 3.04; H11 4.03 -0.47 3.97; H12 4.96 0.22 2.64; C13 3.14 -0.75 2.07; C14 1.67 -1.09 2.39; H15 1.57 -1.08 3.50; C16 1.54 -2.55 1.95; H17 0.73 -3.14 2.39; C18 2.85 -3.13 1.83; H19 3.11 -4.08 2.32; C20 3.83 -2.01 1.80; H21 4.81 -2.17 2.26; Al(s) 1.29 -0.87 -0.27; Al(s) -2.05 1.47 -0.03; Co(s) -1.19 -0.83 -0.14; Co(s) 0.49 1.53 -0.08; Co(s) 3.71 -0.92 0.03; Co(s) 2.04 -3.14 -0.03; Al(s) 4.59 -3.22 -0.10"}}, "doubts": ["Some of these results are doubtful; see the notes after them."], "notes_on_the_results": {"doubts": ["Al(EtCp)(CH3)* has a ring that lies on the slab, and holds its Al by only one carbon, so it's well on the way to splitting."]}, "run_times": ["a search for a fragment's poses with the learned potential PET-MAD (85 atoms): 720 s on 16 vCPUs (AMD EPYC).", "a search for a step's saddles with the learned potential PET-MAD (85 atoms): 703 s on 16 vCPUs (AMD EPYC).", "rev-vdW-DF2 search for a saddle and its ends in our DFT code, with the learned potential PET-MAD choosing the steps, 2 runs (85 atoms): 318 to 393 s each on 16 vCPUs (AMD EPYC).", "rev-vdW-DF2 relaxation of a slab in our DFT code (64 atoms): 17 s on 16 vCPUs (AMD EPYC).", "rev-vdW-DF2 single point on a slab in our DFT code, with a search for lower electronic states, 3 runs (64 to 85 atoms): 11 to 466 s each on 16 vCPUs (AMD EPYC).", "r²SCAN+rVV10 single point on a slab in our DFT code, with a search for lower electronic states, 2 runs (64 to 85 atoms): 66 to 89 s each on 16 vCPUs (AMD EPYC).", "optB88-vdW single point on a slab in our DFT code, with a search for lower electronic states, 2 runs (64 to 85 atoms): 23 to 95 s each on 16 vCPUs (AMD EPYC, Intel Xeon).", "RPBE single point on a slab in our DFT code, with a search for lower electronic states, 2 runs (64 to 85 atoms): 18 to 32 s each on 16 vCPUs (AMD EPYC).", "searches for saddles and their ends with a learned potential, and not DFT (85 atoms): 37 s on one shared H100.", "rev-vdW-DF2 force constants of an adsorbate by finite differences in our DFT code, 4 runs (85 atoms): 370 to 1,312 s each on 16 vCPUs (AMD EPYC, Intel Xeon)."]}